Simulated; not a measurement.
{"formula": "PdC6N2H18Cl2", "space_group": "C2/m", "property": "electric field gradients and quadrupole couplings", "method": {"name": "r²SCAN+rVV10", "program": "dft", "known_error": "In our tests on 74 crystals, 83 quadrupole couplings of various elements lay typically 10% from the measured ones, and within 25% four times in five, though small ones can be far off."}, "notes": ["The gradients are for atoms at rest. Vzz is the tensor's principal value of largest size. A coupling is the size of eQVzz/h, for the isotope's tabulated quadrupole moment Q (Stone, IAEA, INDC(NDS)-0833, 2021). A site's number counts its element's sites in the structure's order.", "Our tests had no ²H, and no ¹⁴N in a molecule. Where water or a CH₃, NH₃ or NH₄ group turns, a measured coupling is an average, and can be far smaller.", "The remaining notes are on the crystal's structure and ground state.", "In a crystal of molecules, the gap in r²SCAN+rVV10 was typically 35 to 45% narrower than by G₀W₀ in our tests."], "caution": "Some of these results are doubtful; see the notes after them.", "structure": {"cell": {"a": 8.785, "b": 8.177, "c": 7.469, "beta": 92.6}, "sites": [["N", "4i", 0.1951, 0, 0.8613], ["H", "4i", 0.3711, 0, 0.2804], ["H", "8j", 0.0953, 0.1079, 0.6323], ["H", "8j", 0.1225, 0.3928, 0.4022], ["H", "8j", 0.2019, 0.1076, 0.3192], ["H", "8j", 0.2399, 0.4006, 0.1021], ["Pd", "2a", 0, 0, 0], ["C", "4i", 0.1645, 0, 0.6655], ["C", "4i", 0.2695, 0, 0.359], ["C", "4i", 0.3084, 0, 0.5596], ["Cl", "4g", 0, 0.2816, 0]], "relaxed_in": "r²SCAN+rVV10", "starting_structure": "a measured one from the Crystallography Open Database"}, "values": {"sites": {"N": {"Vzz_1e21_V_per_m2": -3.82, "asymmetry": 0.65, "isotope": "14N", "quadrupole_coupling_size_MHz": 1.89, "highest_NQR_line_MHz": 1.72}, "H1": {"Vzz_1e21_V_per_m2": 2.79, "asymmetry": 0.03, "isotope": "2H", "quadrupole_coupling_size_MHz": 0.193, "highest_NQR_line_MHz": 0.146}, "H2": {"Vzz_1e21_V_per_m2": 2.7, "asymmetry": 0.05, "isotope": "2H", "quadrupole_coupling_size_MHz": 0.187, "highest_NQR_line_MHz": 0.142}, "H3": {"Vzz_1e21_V_per_m2": 2.71, "asymmetry": 0.02, "isotope": "2H", "quadrupole_coupling_size_MHz": 0.187, "highest_NQR_line_MHz": 0.142}, "H4": {"Vzz_1e21_V_per_m2": 2.77, "asymmetry": 0.03, "isotope": "2H", "quadrupole_coupling_size_MHz": 0.191, "highest_NQR_line_MHz": 0.145}, "H5": {"Vzz_1e21_V_per_m2": 3.21, "asymmetry": 0.08, "isotope": "2H", "quadrupole_coupling_size_MHz": 0.222, "highest_NQR_line_MHz": 0.171}, "Pd": {"Vzz_1e21_V_per_m2": null}, "C1": {"Vzz_1e21_V_per_m2": 2.85, "asymmetry": 0.16}, "C2": {"Vzz_1e21_V_per_m2": 0.7, "asymmetry": 0.74}, "C3": {"Vzz_1e21_V_per_m2": 0.47, "asymmetry": 0.88}, "Cl": {"Vzz_1e21_V_per_m2": 15.4, "asymmetry": 0.22, "Vzz_axis": "along b (towards a neighbouring Pd)", "isotope": "35Cl", "quadrupole_coupling_size_MHz": 30.5, "highest_NQR_line_MHz": 15.4}}}, "ground_state": {"method": "r²SCAN+rVV10", "program": "dft", "energy_above_hull_meV_per_atom": 90, "magnetic_order": "none"}, "notes_on_the_results": {"notes": ["In 10²¹ V/m², Vzz comes out as −9.71 (asymmetry 0.13) at Pd. That isn't given as a value, since it's what is left of large parts that cancel, on which our codes have disagreed.", "By Löwdin's projections, Cl's p orbital along the axis of Vzz holds 1.67 electrons, and the two across it 1.94 each on average. These counts move charge from anions to cations, so they compare only between sites with like neighbours, and to about 0.03 electron. In our tests such counts followed large changes of a gradient, but not always those of about 10%.", "Where the asymmetry is near 1, Vzz's sign and axis say little.", "The remaining notes are on the crystal's structure and ground state.", "Its volume ends 6% smaller than in the measured structure from which it began. The calculation leaves out thermal and zero-point expansion."]}, "run_times": {"this_property": ["r²SCAN+rVV10 single point with electric field gradients (29 atoms, 144 k-points): 14 s on 16 vCPUs (Intel Xeon).", "r²SCAN+rVV10 single point (29 atoms, 144 k-points): 11 s on 16 vCPUs (Intel Xeon).", "Together these used 6.7 vCPU-minutes."]}}